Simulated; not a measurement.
{"formula": "SrMn4P2", "space_group": "Cmmm", "property": "electric field gradients and quadrupole couplings", "method": {"name": "r²SCAN", "program": "dft", "known_error": "In our tests on 74 crystals, none a known magnet or with a U, 83 quadrupole couplings lay typically 10% from the measured ones, but small ones can be far off, and in four salts with nearly degenerate d orbitals Fe's Mössbauer splittings were mostly 1.6 to 3 times too large."}, "notes": ["The gradients are for atoms at rest. Vzz is the tensor's principal value of largest size. A coupling is the size of eQVzz/h, for the isotope's tabulated quadrupole moment Q (Stone, IAEA, INDC(NDS)-0833, 2021). A site's number counts its element's sites in the structure's order.", "The gradients are those of the magnetic state, whose order, uneven filling of the orbitals or slight distortion can give a site a gradient or an asymmetry that the structure's symmetry forbids. Where it makes a site's atoms differ, the largest is given. An NQR line leaves out the hyperfine field of that order, which would split it.", "The remaining notes are on the crystal's structure and ground state.", "r²SCAN can give a metal moments that are too large, or that the real one lacks, and can choose the wrong order.", "r²SCAN's large moments on Mn made several metals' volumes over 5% too large in our tests."], "caution": "Some of these results are doubtful; see the notes after them.", "structure": {"cell": {"a": 3.774, "b": 16.41, "c": 3.907}, "sites": [["Sr", "2a", 0, 0, 0], ["Mn", "4i", 0, 0.308, 0], ["Mn", "4j", 0, 0.1954, 0.5], ["P", "4j", 0, 0.3933, 0.5]], "relaxed_in": "r²SCAN", "starting_structure": "a calculated one from the Alexandria database"}, "values": {"sites": {"Sr": {"Vzz_1e21_V_per_m2": -2.22, "asymmetry": 0.13, "isotope": "87Sr", "quadrupole_coupling_size_MHz": 16.3, "highest_NQR_line_MHz": 2.72}, "Mn1": {"Vzz_1e21_V_per_m2": -2.51, "asymmetry": 0.06, "Vzz_axis": "along c", "isotope": "55Mn", "quadrupole_coupling_size_MHz": 20.1, "highest_NQR_line_MHz": 6.02}, "Mn2": {"Vzz_1e21_V_per_m2": -3.37, "asymmetry": 0.03, "Vzz_axis": "along a", "isotope": "55Mn", "quadrupole_coupling_size_MHz": 26.9, "highest_NQR_line_MHz": 8.06}, "P": {"Vzz_1e21_V_per_m2": -0.75, "asymmetry": 0.13}}}, "ground_state": {"method": "r²SCAN", "program": "dft", "energy_above_hull_meV_per_atom": 95, "magnetic_order": "antiferromagnetic"}, "notes_on_the_results": {"notes": ["By Löwdin's projections, Mn1's d orbitals hold 5.61 electrons, and dxy + dx²−y² − (dxz + dyz)/2 − dz² is −0.02, with z along the axis of Vzz; Mn2's d orbitals hold 5.73 electrons, and dxy + dx²−y² − (dxz + dyz)/2 − dz² is −0.09, with z along the axis of Vzz. These counts move charge from anions to cations, so they compare only between sites with like neighbours, and to about 0.03 electron. A positive imbalance makes Vzz more positive, but uneven p orbitals, which aren't counted, often outweigh it.", "At Sr and P, a coarser mesh of k-points may change the gradient by up to a quarter, or by 0.04 × 10²¹ V/m² where it is small."]}, "run_times": {"this_property": ["r²SCAN single point with electric field gradients, 2 runs (14 atoms, spin-polarised): 25 s (360 k-points) and 41 s (780 k-points) on 16 vCPUs (AMD EPYC).", "r²SCAN single point (14 atoms, 400 k-points, spin-polarised): 39 s on 16 vCPUs (AMD EPYC).", "Together these used 28 vCPU-minutes."]}}